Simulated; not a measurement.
{"formula": "La2MoO6", "space_group": "I4_1/acd", "property": "pair of antisites", "of": {"defect": "La and Mo on each other's sites", "charge": 0}, "method": {"name": "r²SCAN supercell, relaxed in a fixed cell", "program": "dft", "known_error": "It wasn't checked against measurement; in seven tests a larger cell changed it by up to 0.34 eV, and may change it by more where the two atoms aren't neighbours or leave their sites."}, "notes": ["Only the neutral defect was calculated, though in a crystal with a gap a charged one may cost less.", "The remaining notes are on the crystal's structure and ground state.", "In a wide-gap oxide of Ti, V, Nb, Ta, Mo or W, the gap in r²SCAN is typically 0 to 15% below the measured edge of absorption, by our tests."], "caution": "Some of these results are doubtful; see the notes after them.", "values": {"energy_to_exchange_two_nearby_atoms_eV": null}, "structure": {"origin_choice": 2, "cell": {"a": 5.8, "c": 32.116}, "sites": [["La", "16d", 0, 0.25, 0.0385], ["Mo", "8a", 0, 0.25, 0.375], ["O", "16e", 0.2439, 0, 0.25], ["O", "32g", 0.1667, 0.0816, 0.8398]], "relaxed_in": "r²SCAN", "starting_structure": "a calculated one from the Materials Project"}, "ground_state": {"method": "r²SCAN", "program": "dft", "energy_above_hull_meV_per_atom": 0, "magnetic_order": "none"}, "notes_on_the_results": {"notes": ["Its energy isn't settled. Of the 84 atoms over 5.0 Å away, it moves 1 by more than the 0.5 Å that is allowed. The largest such move is O's 0.57 Å, so the supercell may be too small for it, or the crystal unstable. In a supercell of 144 atoms that repeats every 11.6 Å, the calculation gave 2.22 eV for the exchange of La–Mo (4.02 Å). A lone swap's energy in this crystal may be very different, so nothing here counts as a value. A learned potential (PET-OMat) gave DFT its first guess."]}, "run_times": {"this_property": ["Choice of a supercell: 1 s on 16 vCPUs (AMD EPYC).", "The learned potential PET-OMat, relaxations of a supercell with an antisite pair (144 atoms, 1 defect position): 3.3 min on 16 vCPUs (AMD EPYC).", "r²SCAN relaxation in a fixed cell, 2 runs (144 atoms, 4 k-points): 1.7 min (7 steps) and 1.9 min (8 steps) on 16 vCPUs.", "r²SCAN single point, 3 runs (144 atoms): from 1.7 min (4 k-points, spin-polarised) to 2.3 min (12 k-points) on 16 vCPUs (AMD EPYC), summing to 5.7 min.", "r²SCAN single point, 2 runs (36 atoms): 18 s (16 k-points) and 44 s (48 k-points) on 4 vCPUs (AMD EPYC).", "Together these used 3.4 vCPU-hours.", "Its runs, timed or not, include those on the perfect crystal."]}}